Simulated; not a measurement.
{"formula": "Ba4Ge3S9Cl2", "space_group": "P6_3", "property": "an insulator's quasiparticle gap, as photoemission measures it", "method": {"name": "G₀W₀, starting from the crystal as relaxed in r²SCAN+rVV10", "program": "dft", "settings": {"start": "HSE06"}, "as_run": ["G₀W₀ from HSE06, by the DFT code, on the structure that r²SCAN+rVV10 relaxed in the DFT code, with the screening's full dependence on frequency and without spin–orbit coupling or phonons."], "by_quantity": ["band gap, least direct gap: G₀W₀ from HSE06"], "in_general": "One step of many-body perturbation theory corrects a starting functional's band edges for screened exchange and correlation. Excitons, phonons and spin–orbit coupling, which usually lower absorption edges, are left out. Started from r²SCAN it averaged 0.1 eV above 24 simple solids' measured gaps, and started from HSE06 0.3, scattering by 0.2. From r²SCAN, shallow filled d levels left gaps too narrow, by 1.4 eV in CuCl and 0.5 in ZnO, probably partly because our basis is incomplete. The DFT code calculates the quasiparticle levels. Our own scripts extrapolate them in plane waves and k-points, interpolate the corrections onto the crystal's denser bands, and for heavy atoms may estimate spin–orbit coupling from its effect in r²SCAN."}, "notes": ["G₀W₀ from HSE06, by the DFT code, on the structure that r²SCAN+rVV10 relaxed in the DFT code, with the screening's full dependence on frequency and without spin–orbit coupling or phonons."], "structure": {"cell": {"a": 9.787, "c": 12.058}, "sites": [["Ba", "2b", "1/3", "2/3", 0], ["Ba", "6c", 0.076, 0.3294, 0.6836], ["Ge", "6c", 0.1154, 0.4459, 0.3524], ["S", "6c", 0.0707, 0.7535, 0.9393], ["S", "6c", 0.0863, 0.4241, 0.1738], ["S", "6c", 0.1147, 0.6635, 0.4164], ["Cl", "2a", 0, 0, 0.2196], ["Cl", "2b", "1/3", "2/3", 0.7411]], "relaxed_in": "r²SCAN+rVV10", "starting_structure": "a measured one from the Crystallography Open Database"}, "values": {"band_gap_by_G₀W₀_from_HSE06_in_eV": 4.71, "least_direct_gap_by_G₀W₀_from_HSE06_in_eV": 4.76, "excess_of_the_least_direct_gap_over_the_band_gap_by_G₀W₀_from_HSE06_in_eV": 0.04}, "notes_on_the_results": {"notes": ["Band gap by G₀W₀: 4.71 eV, indirect, from M to Γ. The least direct gap is 4.76 eV, at Γ. Other k-points, in another valley or along a flat band, lie so near an edge in energy that whether the gap is direct is too close to tell. Taken at face value, the valence band is 0.02 eV lower at H than at M.", "In HSE06, G₀W₀'s two edge states lie 3.78 eV apart. With bare exact exchange in place of HSE06's exchange and correlation they would lie 10.2 eV apart, so screening takes back 5.5 eV. The quasiparticles' weights Z are 0.79 at the top and 0.82 at the bottom.", "Convergence: 8 k-points, with the screening and the empty bands cut off at 100 eV, give an unconverged 4.75 eV. Extrapolating the mesh, from 4 and 8 points, changes that by 0.00 eV. Extrapolating the basis, by runs with harder PAW files and cutoffs of up to 260 eV on a coarser mesh, from r²SCAN, and by a remainder that is fitted to higher cutoffs in small cells, changes it by −0.03 eV. The numerical error is about ±0.05 eV, mostly from the basis.", "Spin–orbit coupling changes r²SCAN's gap by under 0.02 eV."], "on_the_method": {"caveats": ["The numerical error is about ±0.05 eV, mostly from the basis."], "uncertainty_of_the_calculation": {"band gap": "0.05 eV"}}}, "run_times": {"this_calculation": ["G₀W₀@HSE06 quasiparticle energies with their ground state (36 atoms, 4 k-points, 2,421 bands, 100 eV screening cutoff): 2.0 min on 16 vCPUs (AMD EPYC).", "G₀W₀@HSE06 quasiparticle energies with their ground state (36 atoms, 2×2×2 k-mesh, 2,421 bands, 100 eV screening cutoff): 2.6 min on 60 vCPUs (AMD EPYC).", "G₀W₀@r²SCAN quasiparticle energies with their ground state, 2 runs (36 atoms, 1 k-point): 21 s (2,421 bands, 100 eV screening cutoff) and 52 s (2,594 bands, 105 eV screening cutoff) on 16 vCPUs (AMD EPYC).", "G₀W₀@r²SCAN quasiparticle energies with their ground state, 2 runs (36 atoms, 1 k-point): 1.9 min (4,964 bands, 165 eV screening cutoff) and 9.6 min (9,672 bands, 260 eV screening cutoff) on 60 vCPUs.", "r²SCAN single point (36 atoms, 18 k-points): 22 s on 4 vCPUs (AMD EPYC).", "r²SCAN single point (36 atoms, 48 k-points): 14 s on 16 vCPUs (AMD EPYC).", "r²SCAN single point with band energies, 3 runs (36 atoms, 18 k-points): from 11 s (bands at 3 k-points) to 44 s (bands at 36 k-points) on 16 vCPUs (AMD EPYC), summing to 90 s.", "r²SCAN+SOC single point with band energies (36 atoms, 18 k-points, with a search for the band edges over many further k-points): 78 s on 16 vCPUs (AMD EPYC).", "Together these used 16 vCPU-hours."]}}